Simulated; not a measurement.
{"material": "amorphous Dy₀.₈Al₀.₂O₁.₅ on GaN", "family": "amorphous insulators on GaN and silicon carbide", "design": {"channel": "GaN", "host": "Dy", "guest": "Al", "share": 0.2, "nitrogen": 0}, "what": "one periodic stack of amorphous Dy₀.₈Al₀.₂O₁.₅ and GaN(0001), with two interfaces", "formula": "Al9Dy35Ga120H18N120O75", "method": "Quenched from the melt with the learned potential PET-MAD, and partly relaxed in r²SCAN (our DFT code) with the channel's inner planes held. The barriers use this stack's line-up, HSE06 edges for the channel, and dielectric-dependent PBE0 edges for the vibrating glass. The channel is two mirrored halves, whose backs are capped with hydrogen and face each other across a gap.", "check_against_measurements": {"summary": "Barriers for holes were compared with 18 photoemission values from three groups, mostly of simple oxides on GaN. A change of insulator within one group's values was 0.63 eV off, against 1.03 eV for predicting no change, but among the metal oxides alone it was hardly better than predicting no change. Barriers for electrons failed the same check (1.6 eV off, no better than no change), and oxynitrides, the interface's own dipole and the other properties are unchecked.", "properties": {"barrier for holes": {"bar": "missed, with an error in a change of 0.63 eV, where 0.5 was allowed and predicting no change gives 1.03", "least_change_taken_as_resolved": "0.65 eV"}}, "failed": {"barrier for electrons": "an error in a change of 1.63 eV, against a bar of 0.50 and 1.60 for predicting no change"}}, "known_limit": "Against 12 measured cases on GaN and SiC, ten of this method's conduction edges were within about 0.8 eV, as often high as low. MgO's was about 3 eV too low, and that of an oxide of Al and Ti 1.5 eV too high. So a change in the barrier for electrons between insulators was no better than predicting none. Where our DFT code holds a lanthanide's 4f shell in the core, it uses pslibrary's PAW files with an added f projector. That projector was set by agreement with VASP, so a repeat in VASP isn't wholly independent.", "caveats": ["The learned potential treated Dy as Y. DFT has Dy with its 4f shell in the core, so the edges leave out any 4f levels.", "By our own rule, a cell is partly crystallised if its cations' strongest Bragg peak is over half a perfect crystal's. Glassy ones have 0.15 to 0.4 of it, and some lie between.", "The hybrid's gaps of these glasses can miss those of real films by about 2 eV either way. Silica's is 9.9 eV against a measured 8.9 (Afanas'ev and Stesmans, 2000), and MgO's barriers on GaN are 2.3 eV for holes and 0.1 for electrons, against a measured 1.2 and 2.8 (Supardan and colleagues, 2019)."], "quench_ps": 13.8, "partly_crystallised": false, "strongest_bragg_peak_of_the_cations": 0.258, "barriers_ev": {"electrons": 1.627, "holes": 0.955}, "r2scan_gap_at_one_k_point_ev": 1.546, "largest_force_left_ev_angstrom": 0.098, "structure_from_learned_potential": {"lattice_angstrom": [[9.567, 5.524, 0.0], [-9.567, 5.524, 0.0], [0.0, 0.0, 47.372]], "sites_fractional": [["Ga", 0.0064, 0.5051, 0.5917], ["Ga", 0.1712, 0.8379, 0.5915], ["Ga", 0.004, 0.0046, 0.5942], ["Ga", 0.173, 0.3406, 0.5957], ["Ga", 0.3405, 0.672, 0.5906], ["Ga", 0.3356, 0.1701, 0.5924], ["Ga", 0.5063, 0.5059, 0.5942], ["Ga", 0.676, 0.8346, 0.5912], ["Ga", 0.5034, 0.0044, 0.5918], ["Ga", 0.6703, 0.3347, 0.5911], ["Ga", 0.8368, 0.6669, 0.5919], ["Ga", 0.8348, 0.1693, 0.5932], ["N", 0.1718, 0.6726, 0.5779], ["N", 0.3361, 0.0035, 0.5783], ["N", 0.1693, 0.1722, 0.5799], ["N", 0.3385, 0.5023, 0.5795], ["N", 0.5089, 0.8388, 0.5787], ["N", 0.502, 0.3375, 0.5797], ["N", 0.6704, 0.6665, 0.578], ["N", 0.8402, 0.0045, 0.5789], ["N", 0.6705, 0.1688, 0.5779], ["N", 0.8382, 0.5018, 0.5783], ["N", 0.0031, 0.8373, 0.5797], ["N", 0.0047, 0.3365, 0.58], ["Ga", 0.167, 0.6674, 0.5371], ["Ga", 0.3338, 0.0006, 0.5373], ["Ga", 0.1666, 0.1677, 0.5384], ["Ga", 0.3337, 0.4992, 0.5381], ["Ga", 0.5015, 0.8344, 0.5374], ["Ga", 0.5, 0.3342, 0.538], ["Ga", 0.6665, 0.666, 0.5373], ["Ga", 0.8348, 0.0009, 0.5378], ["Ga", 0.6676, 0.1668, 0.5373], ["Ga", 0.8341, 0.5003, 0.5373], ["Ga", 0.0002, 0.8343, 0.5379], ["Ga", 0.001, 0.3334, 0.5383], ["N", 0.0, 0.5, 0.5239], ["N", 0.1667, 0.8333, 0.5239], ["N", 0.0, 0.0, 0.5239], ["N", 0.1667, 0.3333, 0.5239], ["N", 0.3333, 0.6667, 0.5239], ["N", 0.3333, 0.1667, 0.5239], ["N", 0.5, 0.5, 0.5239], ["N", 0.6667, 0.8333, 0.5239], ["N", 0.5, 0.0, 0.5239], ["N", 0.6667, 0.3333, 0.5239], ["N", 0.8333, 0.6667, 0.5239], ["N", 0.8333, 0.1667, 0.5239], ["Ga", 0.0, 0.5, 0.4826], ["Ga", 0.1667, 0.8333, 0.4826], ["Ga", 0.0, 0.0, 0.4826], ["Ga", 0.1667, 0.3333, 0.4826], ["Ga", 0.3333, 0.6667, 0.4826], ["Ga", 0.3333, 0.1667, 0.4826], ["Ga", 0.5, 0.5, 0.4826], ["Ga", 0.6667, 0.8333, 0.4826], ["Ga", 0.5, 0.0, 0.4826], ["Ga", 0.6667, 0.3333, 0.4826], ["Ga", 0.8333, 0.6667, 0.4826], ["Ga", 0.8333, 0.1667, 0.4826], ["N", 0.1667, 0.6667, 0.4691], ["N", 0.3333, 1.0, 0.4691], ["N", 0.1667, 0.1667, 0.4691], ["N", 0.3333, 0.5, 0.4691], ["N", 0.5, 0.8333, 0.4691], ["N", 0.5, 0.3333, 0.4691], ["N", 0.6667, 0.6667, 0.4691], ["N", 0.8333, 1.0, 0.4691], ["N", 0.6667, 0.1667, 0.4691], ["N", 0.8333, 0.5, 0.4691], ["N", 0.0, 0.8333, 0.4691], ["N", 1.0, 0.3333, 0.4691], ["Ga", 0.1667, 0.6667, 0.4278], ["Ga", 0.3333, 1.0, 0.4278], ["Ga", 0.1667, 0.1667, 0.4278], ["Ga", 0.3333, 0.5, 0.4278], ["Ga", 0.5, 0.8333, 0.4278], ["Ga", 0.5, 0.3333, 0.4278], ["Ga", 0.6667, 0.6667, 0.4278], ["Ga", 0.8333, 1.0, 0.4278], ["Ga", 0.6667, 0.1667, 0.4278], ["Ga", 0.8333, 0.5, 0.4278], ["Ga", 0.0, 0.8333, 0.4278], ["Ga", 1.0, 0.3333, 0.4278], ["N", 0.0, 0.5, 0.4143], ["N", 0.1667, 0.8333, 0.4143], ["N", 0.0, 0.0, 0.4143], ["N", 0.1667, 0.3333, 0.4143], ["N", 0.3333, 0.6667, 0.4143], ["N", 0.3333, 0.1667, 0.4143], ["N", 0.5, 0.5, 0.4143], ["N", 0.6667, 0.8333, 0.4143], ["N", 0.5, 0.0, 0.4143], ["N", 0.6667, 0.3333, 0.4143], ["N", 0.8333, 0.6667, 0.4143], ["N", 0.8333, 0.1667, 0.4143], ["Ga", 0.0, 0.5, 0.373], ["Ga", 0.1667, 0.8333, 0.373], ["Ga", 0.0, 0.0, 0.373], ["Ga", 0.1667, 0.3333, 0.373], ["Ga", 0.3333, 0.6667, 0.373], ["Ga", 0.3333, 0.1667, 0.373], ["Ga", 0.5, 0.5, 0.373], ["Ga", 0.6667, 0.8333, 0.373], ["Ga", 0.5, 0.0, 0.373], ["Ga", 0.6667, 0.3333, 0.373], ["Ga", 0.8333, 0.6667, 0.373], ["Ga", 0.8333, 0.1667, 0.373], ["N", 0.1667, 0.6667, 0.3595], ["N", 0.3333, 1.0, 0.3595], ["N", 0.1667, 0.1667, 0.3595], ["N", 0.3333, 0.5, 0.3595], ["N", 0.5, 0.8333, 0.3595], ["N", 0.5, 0.3333, 0.3595], ["N", 0.6667, 0.6667, 0.3595], ["N", 0.8333, 1.0, 0.3595], ["N", 0.6667, 0.1667, 0.3595], ["N", 0.8333, 0.5, 0.3595], ["N", 0.0, 0.8333, 0.3595], ["N", 1.0, 0.3333, 0.3595], ["H", 0.3333, 1.0, 0.3379], ["H", 0.1667, 0.1667, 0.3379], ["H", 0.3333, 0.5, 0.3379], ["H", 0.5, 0.8333, 0.3379], ["H", 0.6667, 0.6667, 0.3379], ["H", 0.6667, 0.1667, 0.3379], ["H", 0.8333, 0.5, 0.3379], ["H", 0.0, 0.8333, 0.3379], ["H", 1.0, 0.3333, 0.3379], ["Ga", 0.9963, 0.5005, 0.9974], ["Ga", 0.1573, 0.8321, 0.9988], ["Ga", 0.0029, 0.0011, 0.0024], ["Ga", 0.1658, 0.3278, 0.0012], ["Ga", 0.3262, 0.6697, 0.9998], ["Ga", 0.3315, 0.169, 0.9997], ["Ga", 0.4961, 0.4994, 0.0013], ["Ga", 0.657, 0.8327, 0.0023], ["Ga", 0.4944, 0.0026, 0.999], ["Ga", 0.6683, 0.3405, 0.9982], ["Ga", 0.8291, 0.6722, 0.0016], ["Ga", 0.832, 0.1688, 0.007], ["N", 0.1598, 0.6662, 0.013], ["N", 0.3274, 0.9994, 0.0124], ["N", 0.1678, 0.1665, 0.0157], ["N", 0.3301, 0.5031, 0.0129], ["N", 0.4925, 0.8361, 0.0143], ["N", 0.5003, 0.3347, 0.0137], ["N", 0.6599, 0.6673, 0.0148], ["N", 0.8297, 0.9991, 0.0131], ["N", 0.6641, 0.1704, 0.0125], ["N", 0.8327, 0.5042, 0.0126], ["N", 0.9957, 0.8323, 0.0155], ["N", 0.9998, 0.3348, 0.0138], ["Ga", 0.1656, 0.6668, 0.0542], ["Ga", 0.3317, 0.9995, 0.0541], ["Ga", 0.1678, 0.1669, 0.0558], ["Ga", 0.3334, 0.5011, 0.0547], ["Ga", 0.4981, 0.8334, 0.0551], ["Ga", 0.5, 0.3332, 0.0547], ["Ga", 0.666, 0.6661, 0.0556], ["Ga", 0.8333, 0.9985, 0.0558], ["Ga", 0.6641, 0.1672, 0.0552], ["Ga", 0.8338, 0.5005, 0.0542], ["Ga", 0.0002, 0.8326, 0.0556], ["Ga", 0.0021, 0.3359, 0.0555], ["N", 0.0, 0.5, 0.0683], ["N", 0.1667, 0.8333, 0.0683], ["N", 0.0, 0.0, 0.0683], ["N", 0.1667, 0.3333, 0.0683], ["N", 0.3333, 0.6667, 0.0683], ["N", 0.3333, 0.1667, 0.0683], ["N", 0.5, 0.5, 0.0683], ["N", 0.6667, 0.8333, 0.0683], ["N", 0.5, 0.0, 0.0683], ["N", 0.6667, 0.3333, 0.0683], ["N", 0.8333, 0.6667, 0.0683], ["N", 0.8333, 0.1667, 0.0683], ["Ga", 0.0, 0.5, 0.1096], ["Ga", 0.1667, 0.8333, 0.1096], ["Ga", 0.0, 0.0, 0.1096], ["Ga", 0.1667, 0.3333, 0.1096], ["Ga", 0.3333, 0.6667, 0.1096], ["Ga", 0.3333, 0.1667, 0.1096], ["Ga", 0.5, 0.5, 0.1096], ["Ga", 0.6667, 0.8333, 0.1096], ["Ga", 0.5, 0.0, 0.1096], ["Ga", 0.6667, 0.3333, 0.1096], ["Ga", 0.8333, 0.6667, 0.1096], ["Ga", 0.8333, 0.1667, 0.1096], ["N", 0.1667, 0.6667, 0.1232], ["N", 0.3333, 1.0, 0.1232], ["N", 0.1667, 0.1667, 0.1232], ["N", 0.3333, 0.5, 0.1232], ["N", 0.5, 0.8333, 0.1232], ["N", 0.5, 0.3333, 0.1232], ["N", 0.6667, 0.6667, 0.1232], ["N", 0.8333, 1.0, 0.1232], ["N", 0.6667, 0.1667, 0.1232], ["N", 0.8333, 0.5, 0.1232], ["N", 0.0, 0.8333, 0.1232], ["N", 1.0, 0.3333, 0.1232], ["Ga", 0.1667, 0.6667, 0.1645], ["Ga", 0.3333, 1.0, 0.1645], ["Ga", 0.1667, 0.1667, 0.1645], ["Ga", 0.3333, 0.5, 0.1645], ["Ga", 0.5, 0.8333, 0.1645], ["Ga", 0.5, 0.3333, 0.1645], ["Ga", 0.6667, 0.6667, 0.1645], ["Ga", 0.8333, 1.0, 0.1645], ["Ga", 0.6667, 0.1667, 0.1645], ["Ga", 0.8333, 0.5, 0.1645], ["Ga", 0.0, 0.8333, 0.1645], ["Ga", 1.0, 0.3333, 0.1645], ["N", 0.0, 0.5, 0.178], ["N", 0.1667, 0.8333, 0.178], ["N", 0.0, 0.0, 0.178], ["N", 0.1667, 0.3333, 0.178], ["N", 0.3333, 0.6667, 0.178], ["N", 0.3333, 0.1667, 0.178], ["N", 0.5, 0.5, 0.178], ["N", 0.6667, 0.8333, 0.178], ["N", 0.5, 0.0, 0.178], ["N", 0.6667, 0.3333, 0.178], ["N", 0.8333, 0.6667, 0.178], ["N", 0.8333, 0.1667, 0.178], ["Ga", 0.0, 0.5, 0.2193], ["Ga", 0.1667, 0.8333, 0.2193], ["Ga", 0.0, 0.0, 0.2193], ["Ga", 0.1667, 0.3333, 0.2193], ["Ga", 0.3333, 0.6667, 0.2193], ["Ga", 0.3333, 0.1667, 0.2193], ["Ga", 0.5, 0.5, 0.2193], ["Ga", 0.6667, 0.8333, 0.2193], ["Ga", 0.5, 0.0, 0.2193], ["Ga", 0.6667, 0.3333, 0.2193], ["Ga", 0.8333, 0.6667, 0.2193], ["Ga", 0.8333, 0.1667, 0.2193], ["N", 0.1667, 0.6667, 0.2328], ["N", 0.3333, 1.0, 0.2328], ["N", 0.1667, 0.1667, 0.2328], ["N", 0.3333, 0.5, 0.2328], ["N", 0.5, 0.8333, 0.2328], ["N", 0.5, 0.3333, 0.2328], ["N", 0.6667, 0.6667, 0.2328], ["N", 0.8333, 1.0, 0.2328], ["N", 0.6667, 0.1667, 0.2328], ["N", 0.8333, 0.5, 0.2328], ["N", 0.0, 0.8333, 0.2328], ["N", 1.0, 0.3333, 0.2328], ["H", 0.3333, 1.0, 0.2543], ["H", 0.1667, 0.1667, 0.2543], ["H", 0.3333, 0.5, 0.2543], ["H", 0.5, 0.8333, 0.2543], ["H", 0.6667, 0.6667, 0.2543], ["H", 0.6667, 0.1667, 0.2543], ["H", 0.8333, 0.5, 0.2543], ["H", 0.0, 0.8333, 0.2543], ["H", 1.0, 0.3333, 0.2543], ["O", 0.6092, 0.5981, 0.8619], ["Dy", 0.653, 0.4803, 0.7188], ["Dy", 0.2777, 0.6496, 0.8168], ["O", 0.2258, 0.6433, 0.6772], ["O", 0.0298, 0.8753, 0.7942], ["O", 0.5197, 0.7637, 0.6775], ["O", 0.4293, 0.0649, 0.7896], ["O", 0.9412, 0.3751, 0.6866], ["O", 0.6096, 0.8019, 0.9638], ["O", 0.202, 0.3197, 0.7487], ["O", 0.0597, 0.1555, 0.8045], ["Dy", 0.7552, 0.2133, 0.7099], ["O", 0.4828, 0.1086, 0.8663], ["Dy", 0.5593, 0.6306, 0.819], ["O", 0.6808, 0.2137, 0.8162], ["O", 0.0874, 0.2594, 0.9092], ["O", 0.2671, 0.8614, 0.8336], ["O", 0.4869, 0.7736, 0.7347], ["O", 0.6509, 0.7036, 0.9141], ["Dy", 0.5096, 0.09, 0.9126], ["Dy", 1.0, 0.1801, 0.6584], ["O", 0.1213, 0.512, 0.729], ["O", 0.1103, 0.8096, 0.961], ["O", 0.177, 0.8417, 0.633], ["Al", 0.9675, 0.833, 0.9444], ["Dy", 0.0188, 0.1001, 0.7599], ["O", 0.7965, 0.0364, 0.6888], ["Dy", 0.1396, 0.4214, 0.8725], ["O", 0.0075, 0.855, 0.8543], ["Dy", 0.033, 0.7141, 0.8231], ["O", 0.5213, 0.5044, 0.9612], ["O", 0.7604, 0.438, 0.8745], ["O", 0.4726, 0.8617, 0.9116], ["Dy", 0.4046, 0.5503, 0.7446], ["O", 0.4754, 0.3275, 0.7458], ["O", 0.0324, 0.0152, 0.634], ["Al", 0.1759, 0.9986, 0.6457], ["Dy", 0.503, 0.7099, 0.8827], ["O", 0.3593, 0.1985, 0.9613], ["O", 0.9962, 0.6515, 0.6854], ["O", 0.9297, 0.2447, 0.8603], ["O", 0.1468, 0.6872, 0.7859], ["O", 0.632, 0.6342, 0.7466], ["O", 0.3054, 0.4866, 0.8417], ["Al", 0.0824, 0.336, 0.7245], ["O", 0.0587, 0.5197, 0.9055], ["O", 0.9943, 0.4739, 0.9596], ["O", 0.9623, 0.9439, 0.9155], ["O", 0.8103, 0.7173, 0.9642], ["Dy", 0.6429, 0.9612, 0.6533], ["O", 0.0292, 0.9955, 0.9653], ["Al", 0.6907, 0.6785, 0.6467], ["O", 0.5441, 0.0478, 0.6897], ["Dy", 0.5312, 0.363, 0.8645], ["Dy", 0.1737, 0.4619, 0.9378], ["O", 0.9028, 0.6415, 0.7395], ["O", 0.8527, 0.5298, 0.8016], ["O", 0.1721, 0.0475, 0.744], ["Dy", 0.2811, 0.3217, 0.8127], ["O", 0.666, 0.3561, 0.9593], ["O", 0.4983, 0.3024, 0.9115], ["Dy", 0.5859, 0.2885, 0.7823], ["Dy", 0.2944, 0.2296, 0.716], ["Dy", 0.0456, 0.8421, 0.7106], ["O", 0.6713, 0.3297, 0.6295], ["Dy", 0.8675, 0.1052, 0.896], ["O", 0.1818, 0.3524, 0.6349], ["O", 0.374, 0.5522, 0.7899], ["O", 0.0764, 0.5436, 0.8412], ["O", 0.8277, 0.1494, 0.6317], ["O", 0.5142, 0.3997, 0.8146], ["O", 0.524, 0.5391, 0.6338], ["O", 0.2206, 0.8337, 0.7286], ["O", 0.4245, 0.4601, 0.7014], ["O", 0.4871, 0.7864, 0.8367], ["Dy", 0.8394, 0.4301, 0.9197], ["O", 0.4966, 0.9891, 0.9606], ["Dy", 0.9561, 0.5101, 0.7616], ["Dy", 0.9219, 0.9675, 0.8289], ["O", 0.3202, 0.5515, 0.9025], ["Dy", 0.8465, 0.3702, 0.8404], ["Al", 0.5092, 0.3454, 0.9471], ["O", 0.6644, 0.3422, 0.6868], ["Dy", 0.1638, 0.1376, 0.9328], ["O", 0.7887, 0.9216, 0.868], ["Al", 0.1833, 0.6852, 0.6426], ["Dy", 0.8291, 0.7545, 0.8856], ["Dy", 0.508, 0.0083, 0.828], ["Al", 0.647, 0.6758, 0.9491], ["O", 0.7023, 0.8273, 0.6299], ["O", 0.7262, 0.6718, 0.6835], ["O", 0.174, 0.3037, 0.9637], ["Dy", 0.5108, 0.1786, 0.6562], ["O", 0.9433, 0.6934, 0.9182], ["Dy", 0.2305, 0.9176, 0.7709], ["O", 0.9228, 0.2234, 0.7411], ["O", 0.3185, 0.6854, 0.9596], ["O", 0.3261, 0.1454, 0.6315], ["Dy", 0.8355, 0.4899, 0.656], ["Al", 0.0678, 0.5491, 0.696], ["Dy", 0.8295, 0.7381, 0.7697], ["O", 0.8176, 0.6491, 0.6306], ["O", 0.2921, 0.2167, 0.8524], ["Dy", 0.1647, 0.7472, 0.9218], ["O", 0.7423, 0.1957, 0.9135], ["O", 0.2567, 0.9687, 0.908], ["Dy", 0.388, 0.8335, 0.7041], ["O", 0.886, 0.8961, 0.7372], ["O", 0.5067, 0.0153, 0.6303], ["O", 0.1989, 0.0236, 0.6824], ["O", 0.1308, 0.27, 0.6958], ["O", 0.0252, 0.542, 0.6304], ["Al", 0.48, 0.8325, 0.9476], ["Dy", 0.3586, 0.5338, 0.6612], ["Dy", 0.6855, 0.8138, 0.7111], ["O", 0.3269, 0.6776, 0.6287], ["O", 0.7409, 0.3462, 0.7464], ["O", 0.7515, 0.8079, 0.8055], ["Dy", 0.2445, 0.0075, 0.8628]]}, "structure_after_r2scan": {"lattice_angstrom": [[9.567, 5.524, 0.0], [-9.567, 5.524, 0.0], [0.0, 0.0, 47.372]], "sites_fractional": [["Ga", 0.0045, 0.5037, 0.5929], ["Ga", 0.1712, 0.8341, 0.5919], ["Ga", 0.0033, 0.0008, 0.5921], ["Ga", 0.1714, 0.3368, 0.5943], ["Ga", 0.3341, 0.6685, 0.593], ["Ga", 0.3365, 0.1683, 0.5923], ["Ga", 0.503, 0.5045, 0.5943], ["Ga", 0.6738, 0.8323, 0.5911], ["Ga", 0.5045, 0.0025, 0.5918], ["Ga", 0.673, 0.3358, 0.5916], ["Ga", 0.8342, 0.6651, 0.5917], ["Ga", 0.8369, 0.1684, 0.5935], ["N", 0.1694, 0.6693, 0.5782], ["N", 0.3365, 0.0013, 0.5785], ["N", 0.1705, 0.1698, 0.5791], ["N", 0.3369, 0.5024, 0.5797], ["N", 0.5045, 0.8339, 0.5795], ["N", 0.5029, 0.3369, 0.5801], ["N", 0.6679, 0.6645, 0.5779], ["N", 0.8384, 0.0023, 0.5786], ["N", 0.6719, 0.1685, 0.5783], ["N", 0.8384, 0.5017, 0.5782], ["N", 0.0028, 0.8333, 0.5792], ["N", 0.0039, 0.3361, 0.58], ["Ga", 0.1668, 0.6668, 0.5375], ["Ga", 0.3337, 0.0002, 0.5375], ["Ga", 0.1673, 0.1678, 0.538], ["Ga", 0.3338, 0.5001, 0.5384], ["Ga", 0.5002, 0.8331, 0.538], ["Ga", 0.5003, 0.3344, 0.5382], ["Ga", 0.6662, 0.6657, 0.5373], ["Ga", 0.8342, 0.0008, 0.5376], ["Ga", 0.6679, 0.167, 0.5376], ["Ga", 0.8344, 0.5003, 0.5375], ["Ga", 0.0003, 0.8332, 0.5378], ["Ga", 0.0006, 0.3337, 0.5384], ["N", 0.0, 0.5, 0.5239], ["N", 0.1667, 0.8333, 0.5239], ["N", 0.0, 0.0, 0.5239], ["N", 0.1667, 0.3333, 0.5239], ["N", 0.3333, 0.6667, 0.5239], ["N", 0.3333, 0.1667, 0.5239], ["N", 0.5, 0.5, 0.5239], ["N", 0.6667, 0.8333, 0.5239], ["N", 0.5, 0.0, 0.5239], ["N", 0.6667, 0.3333, 0.5239], ["N", 0.8333, 0.6667, 0.5239], ["N", 0.8333, 0.1667, 0.5239], ["Ga", 0.0, 0.5, 0.4826], ["Ga", 0.1667, 0.8333, 0.4826], ["Ga", 0.0, 0.0, 0.4826], ["Ga", 0.1667, 0.3333, 0.4826], ["Ga", 0.3333, 0.6667, 0.4826], ["Ga", 0.3333, 0.1667, 0.4826], ["Ga", 0.5, 0.5, 0.4826], ["Ga", 0.6667, 0.8333, 0.4826], ["Ga", 0.5, 0.0, 0.4826], ["Ga", 0.6667, 0.3333, 0.4826], ["Ga", 0.8333, 0.6667, 0.4826], ["Ga", 0.8333, 0.1667, 0.4826], ["N", 0.1667, 0.6667, 0.4691], ["N", 0.3333, 1.0, 0.4691], ["N", 0.1667, 0.1667, 0.4691], ["N", 0.3333, 0.5, 0.4691], ["N", 0.5, 0.8333, 0.4691], ["N", 0.5, 0.3333, 0.4691], ["N", 0.6667, 0.6667, 0.4691], ["N", 0.8333, 1.0, 0.4691], ["N", 0.6667, 0.1667, 0.4691], ["N", 0.8333, 0.5, 0.4691], ["N", 0.0, 0.8333, 0.4691], ["N", 1.0, 0.3333, 0.4691], ["Ga", 0.1667, 0.6667, 0.4278], ["Ga", 0.3333, 1.0, 0.4278], ["Ga", 0.1667, 0.1667, 0.4278], ["Ga", 0.3333, 0.5, 0.4278], ["Ga", 0.5, 0.8333, 0.4278], ["Ga", 0.5, 0.3333, 0.4278], ["Ga", 0.6667, 0.6667, 0.4278], ["Ga", 0.8333, 1.0, 0.4278], ["Ga", 0.6667, 0.1667, 0.4278], ["Ga", 0.8333, 0.5, 0.4278], ["Ga", 0.0, 0.8333, 0.4278], ["Ga", 1.0, 0.3333, 0.4278], ["N", 0.0, 0.5, 0.4143], ["N", 0.1667, 0.8333, 0.4143], ["N", 0.0, 0.0, 0.4143], ["N", 0.1667, 0.3333, 0.4143], ["N", 0.3333, 0.6667, 0.4143], ["N", 0.3333, 0.1667, 0.4143], ["N", 0.5, 0.5, 0.4143], ["N", 0.6667, 0.8333, 0.4143], ["N", 0.5, 0.0, 0.4143], ["N", 0.6667, 0.3333, 0.4143], ["N", 0.8333, 0.6667, 0.4143], ["N", 0.8333, 0.1667, 0.4143], ["Ga", 0.0, 0.5, 0.373], ["Ga", 0.1667, 0.8333, 0.373], ["Ga", 0.0, 0.0, 0.373], ["Ga", 0.1667, 0.3333, 0.373], ["Ga", 0.3333, 0.6667, 0.373], ["Ga", 0.3333, 0.1667, 0.373], ["Ga", 0.5, 0.5, 0.373], ["Ga", 0.6667, 0.8333, 0.373], ["Ga", 0.5, 0.0, 0.373], ["Ga", 0.6667, 0.3333, 0.373], ["Ga", 0.8333, 0.6667, 0.373], ["Ga", 0.8333, 0.1667, 0.373], ["N", 0.1667, 0.6667, 0.3595], ["N", 0.3333, 1.0, 0.3595], ["N", 0.1667, 0.1667, 0.3595], ["N", 0.3333, 0.5, 0.3595], ["N", 0.5, 0.8333, 0.3595], ["N", 0.5, 0.3333, 0.3595], ["N", 0.6667, 0.6667, 0.3595], ["N", 0.8333, 1.0, 0.3595], ["N", 0.6667, 0.1667, 0.3595], ["N", 0.8333, 0.5, 0.3595], ["N", 0.0, 0.8333, 0.3595], ["N", 1.0, 0.3333, 0.3595], ["H", 0.3333, 1.0, 0.3379], ["H", 0.1667, 0.1667, 0.3379], ["H", 0.3333, 0.5, 0.3379], ["H", 0.5, 0.8333, 0.3379], ["H", 0.6667, 0.6667, 0.3379], ["H", 0.6667, 0.1667, 0.3379], ["H", 0.8333, 0.5, 0.3379], ["H", 0.0, 0.8333, 0.3379], ["H", 1.0, 0.3333, 0.3379], ["Ga", 0.997, 0.5002, 0.9966], ["Ga", 0.156, 0.8305, 0.9984], ["Ga", 0.0002, 0.9981, 0.0016], ["Ga", 0.1642, 0.3247, 0.0005], ["Ga", 0.3258, 0.6677, 0.9986], ["Ga", 0.331, 0.166, 0.9992], ["Ga", 0.4952, 0.4958, 0.0004], ["Ga", 0.6562, 0.8286, 0.0016], ["Ga", 0.4938, 0.9987, 0.9979], ["Ga", 0.6679, 0.3375, 0.9978], ["Ga", 0.8286, 0.6695, 0.001], ["Ga", 0.8308, 0.1665, 0.0063], ["N", 0.1608, 0.6656, 0.0125], ["N", 0.3276, 0.997, 0.012], ["N", 0.1664, 0.1631, 0.0151], ["N", 0.3295, 0.5005, 0.0122], ["N", 0.4923, 0.833, 0.0138], ["N", 0.4995, 0.3321, 0.0134], ["N", 0.6591, 0.6638, 0.0145], ["N", 0.8277, 0.9966, 0.0131], ["N", 0.6626, 0.1672, 0.0123], ["N", 0.8326, 0.5019, 0.0122], ["N", 0.9945, 0.8304, 0.0152], ["N", 0.9989, 0.3333, 0.0132], ["Ga", 0.1658, 0.6669, 0.0539], ["Ga", 0.3318, 0.9992, 0.0538], ["Ga", 0.1676, 0.1664, 0.0554], ["Ga", 0.3334, 0.5011, 0.0542], ["Ga", 0.4979, 0.8331, 0.0547], ["Ga", 0.4999, 0.333, 0.0545], ["Ga", 0.6658, 0.6657, 0.0552], ["Ga", 0.8329, 0.9982, 0.0555], ["Ga", 0.6638, 0.1667, 0.0548], ["Ga", 0.8338, 0.5004, 0.0539], ["Ga", 1.0, 0.8325, 0.0553], ["Ga", 0.0018, 0.3357, 0.055], ["N", 0.0, 0.5, 0.0683], ["N", 0.1667, 0.8333, 0.0683], ["N", 0.0, 0.0, 0.0683], ["N", 0.1667, 0.3333, 0.0683], ["N", 0.3333, 0.6667, 0.0683], ["N", 0.3333, 0.1667, 0.0683], ["N", 0.5, 0.5, 0.0683], ["N", 0.6667, 0.8333, 0.0683], ["N", 0.5, 0.0, 0.0683], ["N", 0.6667, 0.3333, 0.0683], ["N", 0.8333, 0.6667, 0.0683], ["N", 0.8333, 0.1667, 0.0683], ["Ga", 0.0, 0.5, 0.1096], ["Ga", 0.1667, 0.8333, 0.1096], ["Ga", 0.0, 0.0, 0.1096], ["Ga", 0.1667, 0.3333, 0.1096], ["Ga", 0.3333, 0.6667, 0.1096], ["Ga", 0.3333, 0.1667, 0.1096], ["Ga", 0.5, 0.5, 0.1096], ["Ga", 0.6667, 0.8333, 0.1096], ["Ga", 0.5, 0.0, 0.1096], ["Ga", 0.6667, 0.3333, 0.1096], ["Ga", 0.8333, 0.6667, 0.1096], ["Ga", 0.8333, 0.1667, 0.1096], ["N", 0.1667, 0.6667, 0.1232], ["N", 0.3333, 1.0, 0.1232], ["N", 0.1667, 0.1667, 0.1232], ["N", 0.3333, 0.5, 0.1232], ["N", 0.5, 0.8333, 0.1232], ["N", 0.5, 0.3333, 0.1232], ["N", 0.6667, 0.6667, 0.1232], ["N", 0.8333, 1.0, 0.1232], ["N", 0.6667, 0.1667, 0.1232], ["N", 0.8333, 0.5, 0.1232], ["N", 0.0, 0.8333, 0.1232], ["N", 1.0, 0.3333, 0.1232], ["Ga", 0.1667, 0.6667, 0.1645], ["Ga", 0.3333, 1.0, 0.1645], ["Ga", 0.1667, 0.1667, 0.1645], ["Ga", 0.3333, 0.5, 0.1645], ["Ga", 0.5, 0.8333, 0.1645], ["Ga", 0.5, 0.3333, 0.1645], ["Ga", 0.6667, 0.6667, 0.1645], ["Ga", 0.8333, 1.0, 0.1645], ["Ga", 0.6667, 0.1667, 0.1645], ["Ga", 0.8333, 0.5, 0.1645], ["Ga", 0.0, 0.8333, 0.1645], ["Ga", 1.0, 0.3333, 0.1645], ["N", 0.0, 0.5, 0.178], ["N", 0.1667, 0.8333, 0.178], ["N", 0.0, 0.0, 0.178], ["N", 0.1667, 0.3333, 0.178], ["N", 0.3333, 0.6667, 0.178], ["N", 0.3333, 0.1667, 0.178], ["N", 0.5, 0.5, 0.178], ["N", 0.6667, 0.8333, 0.178], ["N", 0.5, 0.0, 0.178], ["N", 0.6667, 0.3333, 0.178], ["N", 0.8333, 0.6667, 0.178], ["N", 0.8333, 0.1667, 0.178], ["Ga", 0.0, 0.5, 0.2193], ["Ga", 0.1667, 0.8333, 0.2193], ["Ga", 0.0, 0.0, 0.2193], ["Ga", 0.1667, 0.3333, 0.2193], ["Ga", 0.3333, 0.6667, 0.2193], ["Ga", 0.3333, 0.1667, 0.2193], ["Ga", 0.5, 0.5, 0.2193], ["Ga", 0.6667, 0.8333, 0.2193], ["Ga", 0.5, 0.0, 0.2193], ["Ga", 0.6667, 0.3333, 0.2193], ["Ga", 0.8333, 0.6667, 0.2193], ["Ga", 0.8333, 0.1667, 0.2193], ["N", 0.1667, 0.6667, 0.2328], ["N", 0.3333, 1.0, 0.2328], ["N", 0.1667, 0.1667, 0.2328], ["N", 0.3333, 0.5, 0.2328], ["N", 0.5, 0.8333, 0.2328], ["N", 0.5, 0.3333, 0.2328], ["N", 0.6667, 0.6667, 0.2328], ["N", 0.8333, 1.0, 0.2328], ["N", 0.6667, 0.1667, 0.2328], ["N", 0.8333, 0.5, 0.2328], ["N", 0.0, 0.8333, 0.2328], ["N", 1.0, 0.3333, 0.2328], ["H", 0.3333, 1.0, 0.2543], ["H", 0.1667, 0.1667, 0.2543], ["H", 0.3333, 0.5, 0.2543], ["H", 0.5, 0.8333, 0.2543], ["H", 0.6667, 0.6667, 0.2543], ["H", 0.6667, 0.1667, 0.2543], ["H", 0.8333, 0.5, 0.2543], ["H", 0.0, 0.8333, 0.2543], ["H", 1.0, 0.3333, 0.2543], ["O", 0.6065, 0.5817, 0.8607], ["Dy", 0.6253, 0.4534, 0.7183], ["Dy", 0.2777, 0.6321, 0.816], ["O", 0.2345, 0.6404, 0.6811], ["O", 0.0342, 0.8549, 0.7924], ["O", 0.5343, 0.7619, 0.6771], ["O", 0.4194, 0.0361, 0.7874], ["O", 0.9633, 0.4188, 0.7019], ["O", 0.6084, 0.7912, 0.9632], ["O", 0.1925, 0.304, 0.7441], ["O", 0.0603, 0.1372, 0.8014], ["Dy", 0.7613, 0.2206, 0.7112], ["O", 0.4814, 0.0934, 0.8646], ["Dy", 0.5614, 0.6127, 0.8172], ["O", 0.6743, 0.1942, 0.8137], ["O", 0.0824, 0.2501, 0.9085], ["O", 0.2676, 0.8392, 0.8341], ["O", 0.495, 0.7682, 0.7347], ["O", 0.6505, 0.6911, 0.9129], ["Dy", 0.5093, 0.0734, 0.9108], ["Dy", 0.0111, 0.1617, 0.6577], ["O", 0.1657, 0.5315, 0.7345], ["O", 0.107, 0.8113, 0.9608], ["O", 0.1799, 0.8423, 0.6327], ["Al", 0.9624, 0.8251, 0.9434], ["Dy", 0.0152, 0.0973, 0.7571], ["O", 0.8155, 0.0375, 0.6896], ["Dy", 0.1317, 0.4103, 0.8716], ["O", 0.0083, 0.8345, 0.8527], ["Dy", 0.0348, 0.695, 0.8216], ["O", 0.5186, 0.494, 0.9602], ["O", 0.7553, 0.4208, 0.8726], ["O", 0.4992, 0.8601, 0.9102], ["Dy", 0.3862, 0.5404, 0.744], ["O", 0.4581, 0.2896, 0.7435], ["O", 0.035, 0.0076, 0.631], ["Al", 0.1777, 0.9966, 0.6443], ["Dy", 0.5012, 0.6948, 0.8811], ["O", 0.3536, 0.1905, 0.9606], ["O", 0.0372, 0.6844, 0.6785], ["O", 0.9242, 0.2318, 0.859], ["O", 0.1508, 0.6733, 0.7849], ["O", 0.631, 0.616, 0.7466], ["O", 0.3035, 0.4707, 0.8422], ["Al", 0.0797, 0.3551, 0.7207], ["O", 0.0463, 0.502, 0.9041], ["O", 0.0028, 0.4843, 0.9586], ["O", 0.9691, 0.9356, 0.9135], ["O", 0.8072, 0.7063, 0.9633], ["Dy", 0.6591, 0.9668, 0.6544], ["O", 0.0099, 0.9875, 0.9641], ["Al", 0.6767, 0.6719, 0.6471], ["O", 0.5566, 0.0485, 0.6889], ["Dy", 0.526, 0.3442, 0.8634], ["Dy", 0.1677, 0.4524, 0.9366], ["O", 0.9437, 0.6362, 0.7363], ["O", 0.8543, 0.5161, 0.799], ["O", 0.1635, 0.0275, 0.7404], ["Dy", 0.2765, 0.304, 0.8138], ["O", 0.6643, 0.3468, 0.9589], ["O", 0.5013, 0.2903, 0.9108], ["Dy", 0.5704, 0.2634, 0.7812], ["Dy", 0.2824, 0.2231, 0.7138], ["Dy", 0.0424, 0.8494, 0.7084], ["O", 0.6845, 0.3379, 0.63], ["Dy", 0.8646, 0.0917, 0.8938], ["O", 0.1797, 0.3395, 0.6332], ["O", 0.3691, 0.5288, 0.7895], ["O", 0.0704, 0.5198, 0.8384], ["O", 0.8424, 0.1488, 0.6321], ["O", 0.5073, 0.3771, 0.814], ["O", 0.5109, 0.5352, 0.634], ["O", 0.2106, 0.8039, 0.7228], ["O", 0.4297, 0.4522, 0.702], ["O", 0.4908, 0.7694, 0.8344], ["Dy", 0.8287, 0.4145, 0.9173], ["O", 0.4975, 0.9808, 0.9596], ["Dy", 0.9534, 0.476, 0.761], ["Dy", 0.9284, 0.945, 0.8259], ["O", 0.3118, 0.5497, 0.9016], ["Dy", 0.8388, 0.352, 0.8384], ["Al", 0.507, 0.333, 0.9463], ["O", 0.676, 0.3399, 0.6866], ["Dy", 0.1547, 0.1302, 0.9331], ["O", 0.7978, 0.9103, 0.8654], ["Al", 0.1619, 0.6784, 0.6485], ["Dy", 0.828, 0.7416, 0.8838], ["Dy", 0.5019, 0.9877, 0.8262], ["Al", 0.6449, 0.6652, 0.948], ["O", 0.7003, 0.8247, 0.6297], ["O", 0.7294, 0.6561, 0.6829], ["O", 0.1659, 0.2948, 0.9632], ["Dy", 0.5242, 0.1811, 0.6551], ["O", 0.9376, 0.682, 0.9178], ["Dy", 0.2218, 0.8918, 0.7673], ["O", 0.9307, 0.2403, 0.7426], ["O", 0.3185, 0.6809, 0.9583], ["O", 0.3332, 0.1429, 0.6316], ["Dy", 0.8382, 0.5097, 0.6586], ["Al", 0.0986, 0.611, 0.7071], ["Dy", 0.8366, 0.7102, 0.7677], ["O", 0.8052, 0.6453, 0.63], ["O", 0.2864, 0.1933, 0.8519], ["Dy", 0.1513, 0.7248, 0.9234], ["O", 0.7432, 0.1857, 0.9119], ["O", 0.2632, 0.9388, 0.9068], ["Dy", 0.4073, 0.8318, 0.7026], ["O", 0.8847, 0.878, 0.7369], ["O", 0.5213, 0.0174, 0.6302], ["O", 0.1736, 0.0331, 0.6804], ["O", 0.1438, 0.3062, 0.6909], ["O", 0.0129, 0.5363, 0.6315], ["Al", 0.4835, 0.8254, 0.9462], ["Dy", 0.3319, 0.5135, 0.6616], ["Dy", 0.6848, 0.7945, 0.712], ["O", 0.302, 0.6625, 0.6309], ["O", 0.7292, 0.336, 0.7469], ["O", 0.7595, 0.7799, 0.8035], ["Dy", 0.2409, 0.9828, 0.863]]}, "definitions": "The barrier for holes is the channel's valence edge less the insulator's, and that for electrons is the insulator's conduction edge less the channel's. By our own rule, the glass's valence edge passes over one filled level for every 20 anions, which in oxides usually puts it 0.2 to 0.7 eV under the highest, and with nitrogen can put it further. Its conduction edge passes over up to as many empty levels that are spread over fewer than ten atoms.", "run_times": ["r²SCAN and HSE06 on the channel's crystal in our DFT code (4 atoms): 11 s on 16 vCPUs (Intel Xeon).", "melt, quench and vibrations of the glass with PET-MAD, 6 runs (100 atoms): 2,158 to 2,478 s each on 4 vCPUs (AMD EPYC).", "r²SCAN relaxation of the glass in our DFT code, 6 runs (100 atoms): 211 to 619 s each on 16 vCPUs (AMD EPYC).", "levels of the glass in our DFT code, once with HSE06 and twice with dielectric-dependent PBE0, 6 runs (100 atoms): 226 to 355 s each on 16 vCPUs (AMD EPYC, Intel Xeon).", "melt and quench of the insulator on the channel with PET-MAD, 10 runs (287 atoms): 733 to 1,609 s each on 16 vCPUs (AMD EPYC, Intel Xeon).", "r²SCAN relaxation of the stack in our DFT code, 10 runs (377 atoms): 298 to 731 s each on 16 vCPUs (AMD EPYC, Intel Xeon)."]}